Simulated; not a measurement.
{"formula": "C10H12Br4CoN2", "space_group": "P-1", "property": "orbital make-up of the electronic states", "method": {"name": "r²SCAN+rVV10, with Löwdin's projections of the states", "program": "our DFT code", "known_error": "In our tests on 61 crystals, our DFT code and VASP agreed within 0.05 eV on a centre and 1 point on a share nine times in ten, but another choice of orbitals often changes a share by 10 to 60% of itself, and typically moves a centre by 0.1 eV, or by 0.3 for an early metal's d and 0.7 for a metal's p."}, "notes": ["Our DFT code projects the states on free atoms' orbitals, made orthogonal by Löwdin's method, and our own script averages over energy, so counts and shares are approximate.", "A shell's centre is the mean energy of the middle 80% of its filled states, over all its element's atoms, and its marks are the means around their 10% and 90% points. Its count includes its share of the bonds, so a formally empty shell has one too.", "Energies are from the valence-band top, and states are counted down to −12 eV. A shell may have gaps between its marks, so its centre is a mean and needn't be a level. Weight in a distant band can pull a mark far out, and the centre too.", "The shares of the highest filled and the lowest empty state are means over any states that are degenerate with them. Those within 0.3 eV can differ, since a flatter band nearby can outweigh that state.", "The rest of the states lies in shells that aren't named, such as most elements' outer s, or in no orbital, as between the atoms. Most metals' empty p shells aren't projected on, so their neighbours' counts and shares take in part of that weight.", "These states are calculated without spin–orbit coupling, which would split Br 4p.", "The remaining notes are on the crystal's structure and ground state.", "Without a U, the gap in r²SCAN+rVV10 of a compound with moments on an open d shell can be several times too narrow.", "r²SCAN+rVV10 can choose the wrong magnetic order, or give one to a crystal that really has none."], "caution": "Some of these results are doubtful; see the notes after them.", "values": {"filled_shells": {"N 2p": {"electrons_per_atom": 2.8, "centre_eV": -7.23, "lower_mark_eV": -10.5, "upper_mark_eV": -3.6}, "H 1s": {"electrons_per_atom": 0.6, "centre_eV": -6.9, "lower_mark_eV": -9.9, "upper_mark_eV": -4.8}, "Co 3d": {"electrons_per_atom": 7.4, "centre_eV": -2.1, "lower_mark_eV": -3.9, "upper_mark_eV": 0.0}, "C 2p": {"electrons_per_atom": 2.6, "centre_eV": -5.86, "lower_mark_eV": -8.9, "upper_mark_eV": -2.8}, "Br 4p": {"electrons_per_atom": 5.6, "centre_eV": -2.01, "lower_mark_eV": -3.5, "upper_mark_eV": -0.9}}, "shares_within_0.3_eV_of_the_valence_band_top_percent": {"Co 3d": 74, "Br 4p": 24, "C 2p": 1, "the rest": 1}, "shares_within_0.3_eV_of_the_conduction_band_bottom_percent": {"C 2p": 51, "Co 3d": 25, "N 2p": 15, "Br 4p": 5, "the rest": 4}, "shares_of_the_highest_filled_state_percent": {"Co 3d": 71, "Br 4p": 27, "C 2p": 1, "the rest": 1}, "shares_of_the_lowest_empty_state_percent": {"C 2p": 64, "N 2p": 18, "Co 3d": 12, "Br 4p": 2, "the rest": 5}, "other_spins_edge_below_the_valence_band_top_eV": 0.62, "other_spins_edge_above_the_conduction_band_bottom_eV": 0.03, "top_and_bottom_have_opposite_spins": false}, "structure": {"cell": {"a": 7.783, "b": 8.128, "c": 12.49, "alpha": 88.67, "beta": 82.72, "gamma": 80.12}, "sites": [["N", "2i", 0.1991, 0.3364, 0.4192], ["N", "2i", 0.2417, 0.7408, 0.9239], ["H", "2i", 0.0252, 0.5862, 0.6538], ["H", "2i", 0.0647, 0.8988, 0.3725], ["H", "2i", 0.0933, 0.5547, 0.9201], ["H", "2i", 0.118, 0.953, 0.1868], ["H", "2i", 0.1535, 0.2501, 0.1526], ["H", "2i", 0.1593, 0.1391, 0.8501], ["H", "2i", 0.2083, 0.7398, 0.5187], ["H", "2i", 0.2584, 0.0991, 0.6357], ["H", "2i", 0.2709, 0.3998, 0.3628], ["H", "2i", 0.3383, 0.6587, 0.9553], ["H", "2i", 0.3909, 0.9277, 0.9237], ["H", "2i", 0.4199, 0.2587, 0.4946], ["Co", "2i", 0.4438, 0.678, 0.2207], ["C", "2i", 0.0142, 0.0408, 0.1564], ["C", "2i", 0.0121, 0.1677, 0.5685], ["C", "2i", 0.0356, 0.2058, 0.1372], ["C", "2i", 0.0275, 0.3405, 0.4117], ["C", "2i", 0.0698, 0.7443, 0.5134], ["C", "2i", 0.0965, 0.6853, 0.9035], ["C", "2i", 0.1392, 0.0115, 0.864], ["C", "2i", 0.1895, 0.1657, 0.5735], ["C", "2i", 0.2679, 0.8981, 0.9049], ["C", "2i", 0.282, 0.2524, 0.4967], ["Br", "2i", 0.1635, 0.6027, 0.2001], ["Br", "2i", 0.3905, 0.3132, 0.9539], ["Br", "2i", 0.4063, 0.9477, 0.3022], ["Br", "2i", 0.4123, 0.5374, 0.6709]], "relaxed_in": "r²SCAN+rVV10", "starting_structure": "a measured one from the Crystallography Open Database"}, "ground_state": {"method": "r²SCAN+rVV10", "program": "our DFT code", "energy_above_hull_meV_per_atom": 166, "magnetic_order": "ferromagnetic", "kind_of_order_is_decided_in_this_method": false}, "notes_on_the_results": {"notes": ["What a shell has below the lowest energy that is counted, as in the 2s bands of N, O and F, is left out, so its count can be short. That limit may run through a band here, so the marks and centres of N 2p may depend on it.", "The remaining notes are on the crystal's structure and ground state.", "The magnetic order is undecided, since the lowest states are too close to rank with confidence."]}, "run_times": {"this_property": ["Our DFT code, r²SCAN+rVV10 single point with density of states (58 atoms, 36 k-points, 280-point k-mesh for the density of states, spin-polarised): 4.4 min on 16 vCPUs (AMD EPYC)."]}}